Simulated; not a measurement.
{"formula": "Rb2Pd4U6S17", "space_group": "P4/mnc", "property": "Bader charges", "method": {"name": "r²SCAN, with Bader's analysis of the density", "program": "our DFT code", "known_error": "In our tests on over 100 crystals, our DFT code's and VASP's mean charges of an element differed by 0.01 e in the median, and by about 0.3 e at most, in perchlorates, where our DFT code's match a calculation with all the electrons."}, "notes": ["Sites are numbered by element in the order of the structure's list, and are given only where an element's atoms differ by 0.05 e or more.", "A Bader charge is not an oxidation state: in a salt it's usually smaller, and in an alloy it also counts how the atoms share the space.", "Our own script averages the atoms' charges, and gives any maximum of the density on a bond between two like atoms of a non-metal or metalloid to those atoms.", "The values leave out spin–orbit coupling.", "The remaining notes are on the crystal's structure and ground state.", "A partly filled 5f shell has several states in r²SCAN, and a calculation can end in one that is up to 0.1 eV per atom above the lowest, with another gap and another ranking of the magnetic orders.", "The ground state's moments on uranium are the spins alone, without the orbital moments that spin–orbit coupling brings. The real moments on uranium, and their order, may be quite different, or they may vanish.", "r²SCAN puts the filled 5f levels of uranium too high and the empty ones too low, so the real gap may be much wider than r²SCAN's.", "r²SCAN can choose the wrong magnetic order, or give one to a crystal that really has none."], "caution": "The crystal's structure or ground state is in some doubt; see the notes after the results.", "structure": {"cell": {"a": 10.39, "c": 12.869}, "sites": [["Rb", "4e", 0, 0, 0.283], ["Pd", "8h", 0.1452, 0.4307, 0], ["U", "4d", 0, 0.5, 0.25], ["U", "8h", 0.1204, 0.7584, 0], ["S", "2a", 0, 0, 0], ["S", "16i", 0.0761, 0.7079, 0.3698], ["S", "16i", 0.09, 0.2789, 0.1306]], "relaxed_in": "r²SCAN", "starting_structure": "a calculated one from the Materials Project"}, "values": {"mean_charges_e": {"Rb": 0.85, "Pd": 0.26, "U": 2.12, "S": -0.91}, "charges_of_unlike_sites_e": {"U1": 2.17, "U2": 2.1, "S1": -1.14, "S2": -0.86, "S3": -0.93}, "mean_basin_volumes_Å3": {"Rb": 27.5, "Pd": 18.7, "U": 18.8, "S": 26.1}}, "ground_state": {"method": "r²SCAN", "program": "our DFT code", "energy_above_hull_meV_per_atom": 0, "magnetic_order": "ferromagnetic"}, "notes_on_the_results": {"notes": ["The remaining notes are on the crystal's structure and ground state.", "The ground state's band edges weren't searched for again with spin–orbit coupling, so its gap with that may be too wide."]}, "run_times": {"this_property": ["Our DFT code, r²SCAN single point with Bader charges (58 atoms, 36 k-points, spin-polarised): 8.1 min on 16 vCPUs (AMD EPYC)."]}}